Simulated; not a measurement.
{"formula": "SrCu3Ga2", "space_group": "P6/mmm", "property": "plasma frequency and Fermi velocity", "method": {"name": "r²SCAN", "program": "The DFT code and BoltzTraP2 26.3.1", "known_error": "In our tests on 28 metals, its plasma frequencies missed the measured ones by 13% in the median and were mostly too high, most of all in the magnets Fe and FeSn, at 1.7 and 2.6 times the measured."}, "notes": ["BoltzTraP2 interpolated the bands from 396 irreducible k-points. The sums over the Fermi surface are at 300 K, without spin–orbit coupling. The plasma frequency is Drude's, unscreened. All electrons are taken to have one mean free path λ, which isn't calculated. Correlations that make electrons heavier are left out."], "structure": {"cell": {"a": 5.446, "c": 3.972}, "sites": [["Sr", "1a", 0, 0, 0], ["Cu", "3g", 0.5, 0, 0.5], ["Ga", "2c", "1/3", "2/3", 0]], "relaxed_in": "r²SCAN", "starting_structure": "a calculated one from the Alexandria database"}, "values": {"plasma_frequency_eV": 5.36, "rms_fermi_velocity_1e5_m_per_s": 6.26, "resistivity_times_mean_free_path_1e-16_ohm_m2": 12.8, "lowest_plasma_frequency_eV": 4.49, "highest_plasma_frequency_eV": 6.77, "resistivity_times_mean_free_path_along_best_axis_1e-16_ohm_m2": 9.87, "resistivity_times_mean_free_path_along_worst_axis_1e-16_ohm_m2": 15.0}, "ground_state": {"method": "r²SCAN", "program": "dft", "energy_above_hull_meV_per_atom": 84, "magnetic_order": "none"}, "notes_on_the_results": {"notes": ["The plasma frequency is 4.49 eV in the ab plane and 6.77 along c, with a root mean square of 5.36. On their own k-mesh, these sums have 0.48 states per eV and atom at the Fermi level.", "The resistivity times λ is 15.0 × 10⁻¹⁶ Ω m² in the ab plane and 9.87 along c, with a harmonic mean of 12.8.", "The remaining notes are on the crystal's structure and ground state.", "Another structure of this formula, one from Alexandria in space group Cmcm, lies 42 meV per atom below the crystal."]}, "run_times": {"this_property": ["r²SCAN single point with band energies, 4 runs (6 atoms, 490 k-points): from 11 s (bands at 84 k-points) to 34 s (bands at 320 k-points) on 4 vCPUs (Intel Xeon), summing to 94 s.", "r²SCAN single point with band energies (6 atoms, 490 k-points, bands at 396 k-points): 4 s on 16 vCPUs (AMD EPYC).", "BoltzTraP2, band interpolation and Boltzmann transport, 3 runs (6 atoms, 5 bands): from 10 s (84 irreducible k-points) to 11 s (396 irreducible k-points) on 4 vCPUs (AMD EPYC), summing to 31 s.", "Together these used 9.4 vCPU-minutes."]}}